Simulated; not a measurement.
{"formula": "Li4CeCu3F12", "space_group": "Im-3", "property": "electric field gradients and quadrupole couplings", "method": {"name": "r²SCAN+U (U = 1 eV on Ce)", "program": "dft", "known_error": "In our tests on 74 crystals, none a known magnet or with a U, 83 quadrupole couplings lay typically 10% from the measured ones, but small ones can be far off, and in four salts with nearly degenerate d orbitals Fe's Mössbauer splittings were mostly 1.6 to 3 times too large."}, "notes": ["The gradients are for atoms at rest. Vzz is the tensor's principal value of largest size. A coupling is the size of eQVzz/h, for the isotope's tabulated quadrupole moment Q (Stone, IAEA, INDC(NDS)-0833, 2021).", "Spin–orbit coupling is left out, which can move the gradients at and beside Ce. In our tests it moved some heavy elements' by next to nothing, and Bi's in Bi₂Se₃ by over half.", "The gradients are those of the magnetic state, whose order, uneven filling of the orbitals or slight distortion can give a site a gradient or an asymmetry that the structure's symmetry forbids. Where it makes a site's atoms differ, the largest is given. An NQR line leaves out the hyperfine field of that order, which would split it.", "The remaining notes are on the crystal's structure and ground state.", "r²SCAN+U can choose the wrong magnetic order, or give one to a crystal that really has none."], "caution": "Some of these results are doubtful; see the notes after them.", "values": {"sites": {"Li": {"Vzz_1e21_V_per_m2": 0.05, "asymmetry": 0.0, "isotope": "7Li", "quadrupole_coupling_size_MHz": 0.051, "highest_NQR_line_MHz": 0.025}, "Ce": {"Vzz_1e21_V_per_m2": 0.0}, "Cu": {"Vzz_1e21_V_per_m2": -6.52, "asymmetry": 0.38, "Vzz_axis": "along ⟨100⟩", "isotope": "63Cu", "quadrupole_coupling_size_MHz": 34.7, "highest_NQR_line_MHz": 17.8}, "F": {"Vzz_1e21_V_per_m2": 5.48, "asymmetry": 0.11}}}, "structure": {"cell": {"a": 7.413}, "sites": [["Li", "8c", 0.25, 0.25, 0.25], ["Ce", "2a", 0, 0, 0], ["Cu", "6b", 0, 0.5, 0.5], ["F", "24g", 0, 0.1732, 0.2987]], "relaxed_in": "r²SCAN+U (U = 1 eV on Ce)", "starting_structure": "a calculated one from the Alexandria database"}, "ground_state": {"method": "r²SCAN+U", "program": "dft", "energy_above_hull_meV_per_atom": 27, "magnetic_order": "ferromagnetic", "kind_of_order_is_decided_in_this_method": false}, "notes_on_the_results": {"notes": ["By Löwdin's projections, Cu's d orbitals hold 9.40 electrons, and dxy + dx²−y² − (dxz + dyz)/2 − dz² is −0.50, with z along the axis of Vzz. These counts move charge from anions to cations, so they compare only between sites with like neighbours, and to about 0.03 electron. A positive imbalance makes Vzz more positive, but uneven p orbitals, which aren't counted, often outweigh it.", "At Li and F, a coarser mesh of k-points may change the gradient by up to a quarter, or by 0.04 × 10²¹ V/m² where it is small.", "The remaining notes are on the crystal's structure and ground state.", "The magnetic order is undecided, since the lowest states are too close to rank with confidence.", "The electrons with a U may settle in several states, and this is the lowest that a search found in this cell.", "The ground state's Fermi level lies less than 0.1 eV above a gap of about 0.4 eV, with 1 electron between them for every 20 atoms, and less than 0.1 eV below a gap of about 1.6 eV, with 2 holes between them for every 20 atoms.", "The crystal comes out as a metal with its U, which suits insulators: a U favours moments, and an order of charges or orbitals that would open a gap can be missed."]}, "run_times": {"this_property": ["r²SCAN+U single point with electric field gradients, 2 runs (20 atoms, spin-polarised): 35 s (8×8×8 k-mesh) and 55 s (864 k-points) on 16 vCPUs (Intel Xeon).", "r²SCAN+U single point (20 atoms, 8×8×8 k-mesh, spin-polarised): 36 s on 16 vCPUs (Intel Xeon).", "Together these used 34 vCPU-minutes."]}}